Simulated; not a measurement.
{"formula": "YWN3", "space_group": "C2/c", "property": "infrared spectrum", "method": {"name": "r²SCAN, from the harmonic vibrations at Γ and the Born charges", "program": "dft", "known_error": "In our tests of r²SCAN on 200 measured infrared and Raman lines of 41 crystals, half of the frequencies were within 1.6% and nine in ten within 7%, soft ones worst, but no intensity was compared with a measurement."}, "notes": ["By symmetry, the optical modes are 14Ag + 16Bg, seen in Raman spectra alone; and 13Au + 14Bu, seen in infrared spectra alone.", "The lines are at their harmonic, transverse frequencies. Stability away from Γ wasn't calculated. Intensities are areas, averaged over directions and for a mole of the formula as it's written. A relative one has the largest as 100, and is null where symmetry forbids the line. Brackets give the direction of the field that is absorbed. Only the main shares of the kinetic energy are given. A line with no motion named may still stretch bonds.", "The values leave out spin–orbit coupling.", "The remaining notes are on the crystal's structure and ground state.", "The gap in r²SCAN is typically 20 to 30% too narrow, by our tests."], "caution": "Some of these results are doubtful; see the notes after them.", "values": {"infrared_active_lines": 27, "strongest_line_cm-1": 782, "its_intensity_km_per_mol": 2548, "total_intensity_km_per_mol": 8463, "highest_polar_longitudinal_frequency_cm-1": 1048, "lines": [{"frequency_cm-1": 68, "symmetry": "Bg", "relative_intensity": null, "raman_active": true, "kinetic_energy": "W 65%, Y 26%"}, {"frequency_cm-1": 78, "symmetry": "Ag", "relative_intensity": null, "raman_active": true, "kinetic_energy": "W 80%, N 15%"}, {"frequency_cm-1": 84, "symmetry": "Bg", "relative_intensity": null, "raman_active": true, "kinetic_energy": "Y 60%, W 28%"}, {"frequency_cm-1": 89, "symmetry": "Bu (⊥ b)", "relative_intensity": 0, "raman_active": false, "kinetic_energy": "Y 59%, W 24%, N 17%"}, {"frequency_cm-1": 109, "symmetry": "Ag", "relative_intensity": null, "raman_active": true, "kinetic_energy": "W 68%, Y 20%"}, {"frequency_cm-1": 120, "symmetry": "Bg", "relative_intensity": null, "raman_active": true, "kinetic_energy": "Y 52%, N 27%, W 21%"}, {"frequency_cm-1": 122, "symmetry": "Au (∥ b)", "relative_intensity": 1, "raman_active": false, "kinetic_energy": "W 43%, Y 36%, N 21%"}, {"frequency_cm-1": 125, "symmetry": "Bu (⊥ b)", "relative_intensity": 0, "raman_active": false, "kinetic_energy": "W 41%, Y 37%, N 22%"}, {"frequency_cm-1": 140, "symmetry": "Ag", "relative_intensity": null, "raman_active": true, "kinetic_energy": "W 46%, Y 44%"}, {"frequency_cm-1": 147, "symmetry": "Bg", "relative_intensity": null, "raman_active": true, "kinetic_energy": "W 47%, Y 44%"}, {"frequency_cm-1": 164, "symmetry": "Au (∥ b)", "relative_intensity": 3, "raman_active": false, "kinetic_energy": "Y 47%, W 45%"}, {"frequency_cm-1": 168, "symmetry": "Bu (⊥ b)", "relative_intensity": 0, "raman_active": false, "kinetic_energy": "Y 51%, W 36%"}, {"frequency_cm-1": 169, "symmetry": "Ag", "relative_intensity": null, "raman_active": true, "kinetic_energy": "Y 49%, N 33%, W 18%"}, {"frequency_cm-1": 180, "symmetry": "Bg", "relative_intensity": null, "raman_active": true, "kinetic_energy": "Y 74%, W 23%"}, {"frequency_cm-1": 186, "symmetry": "Bu (⊥ b)", "relative_intensity": 5, "raman_active": false, "kinetic_energy": "Y 81%"}, {"frequency_cm-1": 187, "symmetry": "Ag", "relative_intensity": null, "raman_active": true, "kinetic_energy": "W 45%, Y 41%"}, {"frequency_cm-1": 194, "symmetry": "Au (∥ b)", "relative_intensity": 0, "raman_active": false, "kinetic_energy": "W 63%, Y 22%"}, {"frequency_cm-1": 202, "symmetry": "Bg", "relative_intensity": null, "raman_active": true, "kinetic_energy": "Y 43%, W 34%, N 23%"}, {"frequency_cm-1": 211, "symmetry": "Au (∥ b)", "relative_intensity": 0, "raman_active": false, "kinetic_energy": "Y 57%, W 32%"}, {"frequency_cm-1": 213, "symmetry": "Bu (⊥ b)", "relative_intensity": 4, "raman_active": false, "kinetic_energy": "Y 59%, N 27%"}, {"frequency_cm-1": 227, "symmetry": "Bg", "relative_intensity": null, "raman_active": true, "kinetic_energy": "Y 76%"}, {"frequency_cm-1": 232, "symmetry": "Bu (⊥ b)", "relative_intensity": 6, "raman_active": false, "kinetic_energy": "N 47%, Y 40%"}, {"frequency_cm-1": 234, "symmetry": "Ag", "relative_intensity": null, "raman_active": true, "kinetic_energy": "N 59%, Y 35%"}, {"frequency_cm-1": 276, "symmetry": "Bg", "relative_intensity": null, "raman_active": true, "kinetic_energy": "N 70%, W 19%"}, {"frequency_cm-1": 280, "symmetry": "Bu (⊥ b)", "relative_intensity": 5, "raman_active": false, "kinetic_energy": "N 90%"}, {"frequency_cm-1": 283, "symmetry": "Au (∥ b)", "relative_intensity": 1, "raman_active": false, "kinetic_energy": "N 83%"}, {"frequency_cm-1": 310, "symmetry": "Ag", "relative_intensity": null, "raman_active": true, "kinetic_energy": "N 96%"}, {"frequency_cm-1": 330, "symmetry": "Bg", "relative_intensity": null, "raman_active": true, "kinetic_energy": "N 90%"}, {"frequency_cm-1": 348, "symmetry": "Au (∥ b)", "relative_intensity": 5, "raman_active": false, "kinetic_energy": "N 96%"}, {"frequency_cm-1": 373, "symmetry": "Bu (⊥ b)", "relative_intensity": 15, "raman_active": false, "kinetic_energy": "N 93%"}, {"frequency_cm-1": 393, "symmetry": "Bg", "relative_intensity": null, "raman_active": true, "kinetic_energy": "N 92%"}, {"frequency_cm-1": 399, "symmetry": "Ag", "relative_intensity": null, "raman_active": true, "kinetic_energy": "N 98%"}, {"frequency_cm-1": 406, "symmetry": "Au (∥ b)", "relative_intensity": 3, "raman_active": false, "kinetic_energy": "N 94%"}, {"frequency_cm-1": 409, "symmetry": "Bu (⊥ b)", "relative_intensity": 4, "raman_active": false, "kinetic_energy": "N 95%"}, {"frequency_cm-1": 423, "symmetry": "Bg", "relative_intensity": null, "raman_active": true, "kinetic_energy": "N 96%"}, {"frequency_cm-1": 424, "symmetry": "Ag", "relative_intensity": null, "raman_active": true, "kinetic_energy": "N 96%"}, {"frequency_cm-1": 435, "symmetry": "Bu (⊥ b)", "relative_intensity": 7, "raman_active": false, "kinetic_energy": "N 93%"}, {"frequency_cm-1": 442, "symmetry": "Au (∥ b)", "relative_intensity": 2, "raman_active": false, "kinetic_energy": "N 82%, W 18%"}, {"frequency_cm-1": 447, "symmetry": "Au (∥ b)", "relative_intensity": 7, "raman_active": false, "kinetic_energy": "N 96%"}, {"frequency_cm-1": 459, "symmetry": "Bg", "relative_intensity": null, "raman_active": true, "kinetic_energy": "N 94%"}, {"frequency_cm-1": 467, "symmetry": "Bu (⊥ b)", "relative_intensity": 6, "raman_active": false, "kinetic_energy": "N 86%"}, {"frequency_cm-1": 474, "symmetry": "Bg", "relative_intensity": null, "raman_active": true, "kinetic_energy": "N 83%, W 16%"}, {"frequency_cm-1": 493, "symmetry": "Ag", "relative_intensity": null, "raman_active": true, "kinetic_energy": "N 92%"}, {"frequency_cm-1": 523, "symmetry": "Au (∥ b)", "relative_intensity": 0, "raman_active": false, "kinetic_energy": "N 96%"}, {"frequency_cm-1": 542, "symmetry": "Ag", "relative_intensity": null, "raman_active": true, "kinetic_energy": "N 92%"}, {"frequency_cm-1": 751, "symmetry": "Bu (⊥ b)", "relative_intensity": 91, "raman_active": false, "kinetic_energy": "N 90%", "motion": "stretches W–N"}, {"frequency_cm-1": 761, "symmetry": "Bg", "relative_intensity": null, "raman_active": true, "kinetic_energy": "N 92%", "motion": "stretches W–N"}, {"frequency_cm-1": 782, "symmetry": "Bu (⊥ b)", "relative_intensity": 100, "raman_active": false, "kinetic_energy": "N 95%", "motion": "stretches W–N"}, {"frequency_cm-1": 787, "symmetry": "Ag", "relative_intensity": null, "raman_active": true, "kinetic_energy": "N 93%", "motion": "stretches W–N"}, {"frequency_cm-1": 793, "symmetry": "Au (∥ b)", "relative_intensity": 21, "raman_active": false, "kinetic_energy": "N 93%", "motion": "stretches W–N"}, {"frequency_cm-1": 796, "symmetry": "Ag", "relative_intensity": null, "raman_active": true, "kinetic_energy": "N 94%", "motion": "stretches W–N"}, {"frequency_cm-1": 873, "symmetry": "Bg", "relative_intensity": null, "raman_active": true, "kinetic_energy": "N 91%", "motion": "stretches W–N"}, {"frequency_cm-1": 907, "symmetry": "Au (∥ b)", "relative_intensity": 40, "raman_active": false, "kinetic_energy": "N 93%", "motion": "stretches W–N"}, {"frequency_cm-1": 990, "symmetry": "Bu (⊥ b)", "relative_intensity": 0, "raman_active": false, "kinetic_energy": "N 96%", "motion": "stretches W–N"}, {"frequency_cm-1": 994, "symmetry": "Ag", "relative_intensity": null, "raman_active": true, "kinetic_energy": "N 97%", "motion": "stretches W–N"}, {"frequency_cm-1": 1046, "symmetry": "Au (∥ b)", "relative_intensity": 0, "raman_active": false, "kinetic_energy": "N 100%", "motion": "stretches W–N"}, {"frequency_cm-1": 1047, "symmetry": "Bg", "relative_intensity": null, "raman_active": true, "kinetic_energy": "N 100%", "motion": "stretches W–N"}]}, "structure": {"cell": {"a": 10.995, "b": 9.486, "c": 6.237, "beta": 111.23}, "sites": [["Y", "4e", 0, 0.0893, 0.25], ["Y", "4e", 0, 0.7059, 0.25], ["W", "8f", 0.209, 0.4093, 0.2321], ["N", "8f", 0.1112, 0.1097, 0.6535], ["N", "8f", 0.1329, 0.2418, 0.154], ["N", "8f", 0.143, 0.501, 0.4436]], "relaxed_in": "r²SCAN", "starting_structure": "a calculated one from the Materials Project"}, "ground_state": {"method": "r²SCAN", "program": "dft", "energy_above_hull_meV_per_atom": 14, "magnetic_order": "none"}, "notes_on_the_results": {"notes": ["The second strongest line, at 751 cm⁻¹, is 91% as strong as the strongest, so a small error could make them change places.", "The Born charges, as means over directions and each element's atoms, are 4.16 for Y, 4.61 for W and −2.92 for N.", "The remaining notes are on the crystal's structure and ground state.", "The crystal lies 14 meV per atom above another structure of this formula, one from our own calculations in space group Pnma."]}, "run_times": {"this_property": ["r²SCAN DFPT Γ-point phonons, permittivity and Born charges with their ground state (20 atoms, 48 k-points, 192-point k-mesh for the field's response in a reduced basis): 12 min on 16 vCPUs (AMD EPYC)."]}}